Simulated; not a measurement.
{"formula": "HfNi4B4", "space_group": "P4_2/nmc", "property": "electric field gradients and quadrupole couplings", "method": {"name": "r²SCAN", "program": "our DFT code", "known_error": "In our tests on 74 crystals, 83 quadrupole couplings of various elements lay typically 10% from the measured ones, and within 25% four times in five, though small ones can be far off."}, "notes": ["The gradients are for atoms at rest. Vzz is the tensor's principal value of largest size. A coupling is the size of eQVzz/h, for the isotope's tabulated quadrupole moment Q (Stone, IAEA, INDC(NDS)-0833, 2021).", "Spin–orbit coupling is left out, which can move the gradients at and beside Hf. In our tests it moved some heavy elements' by next to nothing, and Bi's in Bi₂Se₃ by over half.", "The gradient at Ni is less sure than the known error says. In our repeats of gradients over 0.3 × 10²¹ V/m² that passed our other checks, our DFT code's and VASP's sizes differed by over a quarter at 17 of 48 sites of Ni and 12 of 44 of Ir, against 4% of all others."], "caution": "Some of these results are doubtful; see the notes after them.", "structure": {"origin_choice": 2, "cell": {"a": 4.942, "c": 6.857}, "sites": [["Hf", "2a", 0.75, 0.25, 0.75], ["Ni", "8g", 0.25, 0.4968, 0.616], ["B", "8g", 0.25, 0.0763, 0.9107]], "relaxed_in": "r²SCAN", "starting_structure": "a guess, made by putting other elements into a known structure and scaling its cell"}, "values": {"sites": {"Hf": {"Vzz_1e21_V_per_m2": -10.6, "asymmetry": 0.0, "isotope": "177Hf", "quadrupole_coupling_size_MHz": 863, "highest_NQR_line_MHz": 185}, "Ni": {"Vzz_1e21_V_per_m2": 2.01, "asymmetry": 0.12, "isotope": "61Ni", "quadrupole_coupling_size_MHz": 7.86, "highest_NQR_line_MHz": 3.94}, "B": {"Vzz_1e21_V_per_m2": -0.91, "asymmetry": 0.04, "Vzz_axis": "at 23° to its shortest bond (to B)", "isotope": "11B", "quadrupole_coupling_size_MHz": 0.889, "highest_NQR_line_MHz": 0.445}}}, "ground_state": {"method": "r²SCAN", "program": "our DFT code", "energy_above_hull_meV_per_atom": 123, "magnetic_order": "none"}, "notes_on_the_results": {"notes": ["Among the atoms of B, Vzz lies along 4 different directions.", "By Löwdin's projections, B's p orbital along the axis of Vzz holds 0.99 electrons, and the two across it 0.91 each on average. These counts move charge from anions to cations, so they compare only between sites with like neighbours, and to about 0.03 electron. In our tests an imbalance of under 0.2 electron followed the gradient poorly.", "At Hf and Ni, a coarser mesh of k-points may change the gradient by up to a quarter, or by 0.04 × 10²¹ V/m² where it is small."]}, "run_times": {"this_property": ["Our DFT code, r²SCAN single point with electric field gradients (18 atoms, 1,134 k-points): 12 s on 16 vCPUs (AMD EPYC).", "Our DFT code, r²SCAN single point with electric field gradients (18 atoms, 490 k-points): 46 s on 4 vCPUs (Intel Xeon).", "Our DFT code, r²SCAN single point (18 atoms, 490 k-points): 70 s on 4 vCPUs (Intel Xeon).", "Together these used 11 vCPU-minutes."]}}